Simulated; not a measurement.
{"series": "Capture at the levels of As_Si–As_Si in silicon", "what_changes": "the charge", "about": "These values are gathered from the members' own records, and the series may have further members that aren't given here. A pair of members is compared in the methods that have both. The methods disagree on it if two put it in opposite orders, each by more than any stated margin, and it's otherwise too close to tell if one is within that margin. Signs are counted likewise. A percentage is null where the mean size is within the margin. Agreement between methods doesn't show that they're right.", "quantities": [{"quantity": "the level above the valence band, in eV", "methods_and_checks": ["DFT, in supercells of 120 to 224 sites, with the screened hybrid HSE06, r²SCAN with 1/ε∞ of exact exchange (DD-r²SCAN), the middle-range hybrid HISS and plain r²SCAN. Each has its own band edges and its own curves, along the line between the two charges' minima. A small v is a vacancy. HSE06's levels passed their lab check, missing 55 measured ones, mostly in Si, Ge and GaN, by 0.13 eV on average (10% of the gap), while HISS's and r²SCAN's failed it. HSE06's differences within a host missed by 0.14 eV, nearly their own mean size, its only three in oxides were about 0.4 eV too shallow, and no gate oxide or silicon nitride was checked."], "members": [{"member": "(+2/+1)", "note": "Its own record has further notes.", "HSE06": 0.55, "DD-r²SCAN": 0.46, "HISS": 0.75, "r²SCAN": 0.25}, {"member": "(+1/0)", "note": "Its own record has further notes. In As_Si–As_Si(0), As has left its site.", "HSE06": 0.85, "DD-r²SCAN": 0.87, "HISS": 1.09, "r²SCAN": 0.65}], "agreement": {"margin": 0.03, "all methods": {"on_each_member's_sign": {"disagree": 0}, "on_each_pair's_order": {"disagree": 0}}, "DD-r²SCAN against HSE06": {"on_each_member's_sign": {"disagree": 0}, "on_each_pair's_order": {"disagree": 0}, "mean_difference": -0.035, "mean_absolute_difference_as_percent_of_the_mean_size": 7.9, "mean_absolute_difference_in_changes_between_members_as_percent_of_their_mean_size": 36.7}, "HISS against HSE06": {"on_each_member's_sign": {"disagree": 0}, "on_each_pair's_order": {"disagree": 0}, "mean_difference": 0.22, "mean_absolute_difference_as_percent_of_the_mean_size": 31.4, "mean_absolute_difference_in_changes_between_members_as_percent_of_their_mean_size": 13.3}, "r²SCAN against HSE06": {"on_each_member's_sign": {"disagree": 0}, "on_each_pair's_order": {"disagree": 0}, "mean_difference": -0.25, "mean_absolute_difference_as_percent_of_the_mean_size": 35.7, "mean_absolute_difference_in_changes_between_members_as_percent_of_their_mean_size": 33.3}}}, {"quantity": "the mean of the two charges' relaxation energies, in eV", "methods_and_checks": ["DFT, in supercells of 120 to 224 sites, with the screened hybrid HSE06, r²SCAN with 1/ε∞ of exact exchange (DD-r²SCAN), the middle-range hybrid HISS and plain r²SCAN. Each has its own band edges and its own curves, along the line between the two charges' minima. A small v is a vacancy. These missed their lab check: 20 in HSE06, mostly in GaN, were too large by 0.17 eV on average (53% of their mean), as an offset and not a factor, though changes within a host were good to 28%."], "members": [{"member": "(+2/+1)", "note": "Its own record has further notes.", "DD-r²SCAN": 0.21, "HISS": 0.26, "r²SCAN": 0.16}, {"member": "(+1/0)", "note": "Its own record has further notes. In As_Si–As_Si(0), As has left its site.", "HSE06": 0.45, "DD-r²SCAN": 0.4, "HISS": 0.47, "r²SCAN": 0.35}]}, {"quantity": "the classical barrier to capturing a hole, in eV, where the level is in the gap and the curves give one under 2.5", "methods_and_checks": ["DFT, in supercells of 120 to 224 sites, with the screened hybrid HSE06, r²SCAN with 1/ε∞ of exact exchange (DD-r²SCAN), the middle-range hybrid HISS and plain r²SCAN. Each has its own band edges and its own curves, along the line between the two charges' minima. A small v is a vacancy. These missed their lab check: half of 16 in HSE06 were 0.12 to 2.3 eV where the measured activation energy is under 0.09, so a high one doesn't show that the real capture is slow."], "members": [{"member": "(+2/+1)", "note": "Its own record has further notes. r²SCAN's rests on an extended curve.", "DD-r²SCAN": 0.06, "r²SCAN": 0.01}, {"member": "(+1/0)", "note": "Its own record has further notes. In As_Si–As_Si(0), As has left its site. HSE06's and DD-r²SCAN's rest on an extended curve.", "HSE06": 0.0, "DD-r²SCAN": 0.01, "HISS": 0.07, "r²SCAN": 0.0}]}]}